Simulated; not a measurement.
{"formula": "Y2Rh5Ga2Sb", "space_group": "P4/mbm", "property": "relaxed structure and formation energy", "method": {"name": "r²SCAN", "program": "dft", "known_error": "On alloys and other crystals with few anions or none in our tests, it missed measured formation enthalpies by 0.05 eV per atom and volumes by 1.5% on average. Its competing phases and elements may have used any of our builds. Put on one zero, their energies agreed within 0.13 meV per atom in nine of ten, but about one magnetic run in fifty ended in another state."}, "notes": ["A learned potential took the relaxation's first steps, and DFT finished it. No distortion of lower symmetry was looked for, except any that an order of spins or orbitals brings, so the crystal may be unstable against one.", "The values with spin–orbit coupling rest on a further run, with no atom moved. All the others leave it out.", "The hull is built from a list of measured and predicted phases of these elements, in the same method. Most of those were relaxed by a learned potential and then loosely by DFT, which in a few left the potential's cell as it was.", "In our tests the cohesive energies of 22 transition metals missed by 0.4 eV per atom on average, and a compound carries its elements' errors in proportion.", "The states at the Fermi level are averaged over about 0.1 eV.", "A label such as Rh1 counts that element's sites, in the structure's order.", "Our list of phases has no other structure of this formula, so none was compared."], "structure": {"cell": {"a": 9.728, "c": 3.604}, "sites": [["Y", "4g", 0.1751, 0.6751, 0], ["Rh", "2c", 0, 0.5, 0.5], ["Rh", "8j", 0.0692, 0.2085, 0.5], ["Ga", "4g", 0.3782, 0.8782, 0], ["Sb", "2a", 0, 0, 0]], "relaxed_in": "r²SCAN", "before_relaxation": {"source": "a calculated one from the Alexandria database", "space_group": "P4/mbm", "cell": {"a": 9.818, "c": 3.623}, "sites": [["Y", "4g", 0.1745, 0.6745, 0], ["Rh", "2c", 0, 0.5, 0.5], ["Rh", "8j", 0.0685, 0.2077, 0.5], ["Ga", "4g", 0.3774, 0.8774, 0], ["Sb", "2a", 0, 0, 0]]}}, "values": {"formation_energy_eV_per_atom": -0.867, "energy_above_hull_meV_per_atom": 0, "cohesive_energy_eV_per_atom": 5.23, "band_gap_eV": 0.0, "states_at_fermi_level_per_eV_per_atom": 0.28, "unenhanced_sommerfeld_coefficient_mJ_per_K2_per_mol_of_atoms": 0.66, "density_g_per_cm3": 9.29, "volume_Å3_per_atom": 17.05, "magnetic_order": "none", "formation_energy_with_spin_orbit_eV_per_atom": -0.862, "band_gap_with_spin_orbit_eV": 0.0, "states_at_fermi_level_with_spin_orbit_per_eV_per_atom": 0.28, "dimensions_of_bonding": 3, "is_polar": false, "nearest_neighbours_Å": {"Rh–Ga": 2.46, "Y–Ga": 2.79, "Rh–Sb": 2.8}, "neighbours": {"Y": "3 Ga (1 at 2.79 and 2 at 2.93 Å), 10 Rh (2 at 3.01, 4 at 3.09 and 4 at 3.19 Å), 2 Sb at 3.59 Å and 2 Y at 3.60 Å", "Rh1": "4 Ga at 2.46 Å, 4 Rh at 2.91 Å and 4 Y at 3.01 Å", "Rh2": "2 Ga at 2.50 Å (92° apart), 2 Sb at 2.80 Å, 4 Rh (1 at 2.91, 2 at 3.02 and 1 at 3.06 Å) and 4 Y (2 at 3.09 and 2 at 3.19 Å)", "Ga": "6 Rh (2 at 2.46 and 4 at 2.50 Å) and 3 Y (1 at 2.79 and 2 at 2.93 Å)", "Sb": "8 Rh at 2.80 Å [cube]"}, "shortest_distances_of_other_pairs_Å": {"Ga–Ga": 3.35, "Sb–Sb": 3.6, "Ga–Sb": 3.87}, "lowest_mixture_of_other_formulas": [{"formula": "Y2Rh5Ga3", "space_group": "R-3m", "share_of_atoms": 0.417, "formation_energy_eV_per_atom": -0.872, "structure_is_by_analogy": true}, {"formula": "Y4Rh7Sb6", "space_group": "Im-3m", "share_of_atoms": 0.283, "formation_energy_eV_per_atom": -0.958, "structure_is_from": "OQMD"}, {"formula": "YRh4Ga2", "space_group": "Pnma", "share_of_atoms": 0.263, "formation_energy_eV_per_atom": -0.751, "structure_is_by_analogy": true}, {"formula": "YRh2", "space_group": "Fd-3m", "share_of_atoms": 0.037, "formation_energy_eV_per_atom": -0.774, "structure_is_from": "the Materials Project"}], "energy_above_that_mixture_meV_per_atom": -5}, "notes_on_the_results": {"notes": ["The formation energy is relative to hcp Y (ferromagnetic in r²SCAN, unlike the real metal; the moments lower that metal by about 40 meV per Y atom), fcc Rh, α-Ga and rhombohedral Sb.", "No lower state came from starting with parallel spins.", "Its electrons could fill whole bands, but these overlap the next by at least 1.84 eV."]}, "run_times": {"relaxation_and_ground_state": ["The learned potential PET-MAD, first guess at the structure, which DFT may not use (20 atoms): 19 s on 4 vCPUs (AMD EPYC).", "r²SCAN single point, 4 runs (20 atoms): from 20 s (90 k-points, light settings) to 44 s (90 k-points, spin-polarised, light settings) on 4 vCPUs (Intel Xeon), summing to 2.4 min.", "r²SCAN single point (20 atoms, 252 k-points): 14 s on 16 vCPUs (Intel Xeon).", "r²SCAN relaxation (20 atoms, 108 k-points, 4 steps): 14 s on 16 vCPUs (Intel Xeon).", "r²SCAN single point with band energies (20 atoms, 126 k-points, bands at 96 k-points): 24 s on 16 vCPUs (Intel Xeon).", "r²SCAN single point with density of states (20 atoms, 72 k-points, 576-point k-mesh for the density of states): 25 s on 16 vCPUs (Intel Xeon).", "r²SCAN+SOC single point with density of states (20 atoms, 72 k-points, 576-point k-mesh for the density of states): 2.2 min on 16 vCPUs (Intel Xeon).", "Together these used 67 vCPU-minutes."]}}